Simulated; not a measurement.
{"formula": "ZrNbCo", "space_group": "Fddd", "property": "electric field gradients and quadrupole couplings", "method": {"name": "r²SCAN", "program": "dft", "known_error": "In our tests on 74 crystals, 83 quadrupole couplings of various elements lay typically 10% from the measured ones, and within 25% four times in five, though small ones can be far off."}, "notes": ["The gradients are for atoms at rest. Vzz is the tensor's principal value of largest size. A coupling is the size of eQVzz/h, for the isotope's tabulated quadrupole moment Q (Stone, IAEA, INDC(NDS)-0833, 2021).", "The remaining notes are on the crystal's structure and ground state.", "r²SCAN puts the magnetic metals Cr, Fe and Co too low in energy beside many of their compounds, so one that has been made can seem unstable, most of all where that element is among its competing phases."], "caution": "Some of these results are doubtful; see the notes after them.", "structure": {"origin_choice": 2, "cell": {"a": 4.96, "b": 8.957, "c": 17.947}, "sites": [["Zr", "16f", 0.125, 0.2911, 0.125], ["Nb", "16g", 0.125, 0.125, 0.5442], ["Co", "16g", 0.125, 0.125, 0.0006]], "relaxed_in": "r²SCAN", "starting_structure": "a calculated one from the Alexandria database"}, "values": {"sites": {"Zr": {"Vzz_1e21_V_per_m2": -12.1, "asymmetry": 0.59, "isotope": "91Zr", "quadrupole_coupling_size_MHz": 51.3, "highest_NQR_line_MHz": 14.5}, "Nb": {"Vzz_1e21_V_per_m2": 2.87, "asymmetry": 0.76, "Vzz_axis": "along c (towards a neighbouring Nb)", "isotope": "93Nb", "quadrupole_coupling_size_MHz": 22.2, "highest_NQR_line_MHz": 3.53}, "Co": {"Vzz_1e21_V_per_m2": -1.54, "asymmetry": 0.05, "isotope": "59Co", "quadrupole_coupling_size_MHz": 15.6, "highest_NQR_line_MHz": 3.35}}}, "ground_state": {"method": "r²SCAN", "program": "dft", "energy_above_hull_meV_per_atom": 117, "magnetic_order": "none"}, "notes_on_the_results": {"notes": ["By Löwdin's projections, Nb's d orbitals hold 4.35 electrons, and dxy + dx²−y² − (dxz + dyz)/2 − dz² is −0.07, with z along the axis of Vzz. These counts move charge from anions to cations, so they compare only between sites with like neighbours, and to about 0.03 electron. A positive imbalance makes Vzz more positive, but uneven p orbitals, which aren't counted, often outweigh it.", "At Zr and Co, a coarser mesh of k-points may change the gradient by up to a quarter, or by 0.04 × 10²¹ V/m² where it is small.", "The remaining notes are on the crystal's structure and ground state.", "Another structure of this formula, one from Alexandria in space group Fmmm, lies 11 meV per atom below the crystal."]}, "run_times": {"this_property": ["r²SCAN single point with electric field gradients, 2 runs (12 atoms): 17 s (480 k-points) and 26 s (1,296 k-points) on 16 vCPUs (Intel Xeon).", "r²SCAN single point (12 atoms, 480 k-points): 23 s on 16 vCPUs (Intel Xeon).", "Together these used 18 vCPU-minutes."]}}